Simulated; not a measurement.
{"what": "The least recoil energy that knocks SiBr off a surface, as in sputtering and in the ion step of plasma atomic layer etching", "surface": "bare Si(100), with buckled dimers (p(2×2)), then modified (added Br: 8 in the cell, or 6.8 per nm²)", "kick": "It's given to the group SiBr, led by its Si, along the outward normal. All its atoms get the same velocity, whereas a real collision usually hits one. Of a recoil of the Si alone, only 26% would be the motion of the group as a whole, so its threshold could be quite different.", "series": "Other records change the material, its ending, the modifier, its coverage, the kicked atoms or the angle.", "method": "Born–Oppenheimer molecular dynamics in plane-wave PAW DFT, with r²SCAN in VASP, a cutoff of 400 eV and no dipole correction. It has a shifted 2×2 mesh, Gaussian smearing of 0.08 eV, whose free energy it follows, and the PAW files Br, H and Si.", "search": "The kicked atoms are given one common velocity, and the rest start still, at 0 K. Velocity Verlet moves them on VASP's forces, with no thermostat and a time step that keeps each move under about 0.1 Å. As bonds stretch, the electrons are solved again from spin-polarised starts, and a lower state is taken. A trial near the threshold then goes back to about where that state became the lower. The energy that it still gains is added to the outward motion of the kicked atoms and their ligands. A trial ends once the leading atom has turned back, or has come clear, with whatever it carries, by 2.5 Å more than the covalent radii's sum and at least 4 Å, or by 0.8 Å less once it's over the whole slab and pulled by under 0.2 eV/Å. One that does neither in 1.6 ps or 700 steps, or that nears the slab's next image, counts as not leaving. One that is clear counts as leaving if it has energy to spare. That is its kinetic energy along the normal, less the binding that remains and the numerical drift of the total energy, of which a hot molecule, or one with atoms that weren't kicked, is charged only its rise's share. The binding comes from the slab and the fragment calculated apart, each neutral and as it stands. Kicks are tried until one that takes it off and one that doesn't lie within 6%. That assumes that a stronger kick never does less, which can fail where the atom runs into others or can take them with it. Where that seemed likely, a weaker kick was tried too.", "limits": "This is one site and one direction, and counts only the first flight. What leaves is taken to be neutral, and the electrons stay in their lowest state that was found. Their total spin is free to change, which a real flight may be too quick for, and would then cost more. There are no vibrations, which would spread the threshold, and no spin–orbit coupling, which would lower it for a heavy open-shell atom. It isn't the ion energy at which sputtering begins, since an ion passes on only part of its energy, and that has to be turned outwards.", "check_against_measurements": "Three thresholds in r²SCAN were checked against electron-beam damage. A threshold's largest part is the energy to free an atom, which was checked by 24 elements' cohesive energies, without zero-point or spin–orbit terms. In r²SCAN those are a mean of 0.36 eV (6%) off, and the differences between elements 0.51 eV (25%), of which 94% have the right sign. The three thresholds meet the marks that were set beforehand, but those differences miss theirs, of 20%, so a comparison between elemental solids is rough. Si's own cohesive energy is 4.67 eV, 0.2% over its sublimation enthalpy at 298 K (CODATA, 1989). Its bonds to other elements weren't checked.", "slab": "Br₈H₁₆Si₅₆, over 118 Å². The slab was cut from the bulk crystal, with 7 atomic layers and an H-capped back. The lowest 2 layers and their H are held. Of the surface before its modification: The p(2×2) buckling stands in for the real face's closely related c(4×2). The modified layer is the lowest, in r²SCAN+rVV10 in our DFT code, of those that learned potentials proposed after 7,606 trial structures. A plasma leaves a layer that is less ordered, and often thicker. Its lattice is r²SCAN+rVV10's, from our DFT code. Its free atoms were relaxed in r²SCAN in VASP, to a largest force of 0.04 eV/Å.", "threshold_in_r²SCAN": {"eV": 16.1, "between_eV": [15.69, 16.57], "found": "as the middle of those two kicks, to within 2.7%", "the_Si_leaves_just_above_it_as": "SiBr", "ratio_to_the_frozen_removal_energy": 2.59}, "doubts": ["Some of these results are doubtful; see the notes after them."], "the_kicked_atoms": {"about": "In r²SCAN, before the kick. Bonds are judged by distance, up to 1.25 times the covalent radii's sum, but none is counted between a compound's cations, and only one for an H on a non-metal. Bader's charges scatter by about 0.1 e between like atoms, and divide a bond between the host's own atoms unreliably.", "kicked_mass_Da": 108.0, "depth_of_the_Si_under_the_highest_atom_Å": 2.1, "bonds_to_the_rest_Å": {"Si–Si": [2.35, 2.35, 2.42]}, "bonds_within_the_group_Å": {"Si–Br": [2.22]}, "Bader_charges_e": {"the_kicked_Si": 0.59, "the_whole_group": -0.06, "mean_of_the_atoms_that_hold_it": {"Si": 0.21}}, "the_slab's_gap_on_these_k_points_eV": 1.52}, "frozen_removal_energy": {"about": "The energy to take the kicked atoms far away with every atom frozen, theirs and the slab's, as single points on the r²SCAN structure. The slab and the free atoms are each neutral, and each the lowest that a few starting spins led to. The other methods start from r²SCAN's electronic states, and only rVV10 has long-range dispersion. Nothing relaxes, so it's more than a desorption energy.", "eV": {"r²SCAN": 6.22, "r²SCAN+rVV10": 6.52, "PBEsol": 6.11, "RPBE": 5.21, "HSE06": 6.19}, "the_methods": "agree that it costs energy", "spread_eV": 1.31, "spread_%_of_r²SCAN's": 21.1, "moments_in_r²SCAN_μB": {"free SiBr": 1, "the slab that is left": 1.0}}, "trials_in_r²SCAN": [{"kick_eV": 9.002, "outcome": "the Si turned back", "kicked_atoms_that_tore_off_the_Si": ["Br"], "others_that_flew_clear_and_were_taken_out": ["Br, with 2.9 eV along the normal"], "after_fs": 100, "steps_calculated": 37, "highest_rise_of_the_group's_centre_Å": 2.31, "gained_by_changes_of_spin_state_eV": 0.01, "drift_of_the_total_energy_%_of_the_kick": 0.3}, {"kick_eV": 11.25, "outcome": "the Si turned back", "kicked_atoms_that_tore_off_the_Si": ["Br"], "others_that_flew_clear_and_were_taken_out": ["Br, with 4.59 eV along the normal"], "after_fs": 82, "steps_calculated": 44, "highest_rise_of_the_group's_centre_Å": 2.6, "gained_by_changes_of_spin_state_eV": 0.01, "drift_of_the_total_energy_%_of_the_kick": 0.3}, {"kick_eV": 14.06, "outcome": "the Si turned back", "kicked_atoms_that_tore_off_the_Si": ["Br"], "others_that_flew_clear_and_were_taken_out": ["Br, with 6.28 eV along the normal"], "after_fs": 82, "steps_calculated": 53, "highest_rise_of_the_group's_centre_Å": 3.08, "gained_by_changes_of_spin_state_eV": 0.03, "drift_of_the_total_energy_%_of_the_kick": 0.3}, {"kick_eV": 15.69, "outcome": "the Si turned back", "kicked_atoms_that_tore_off_the_Si": ["Br"], "others_that_flew_clear_and_were_taken_out": ["Br, with 6.54 eV along the normal"], "after_fs": 97, "steps_calculated": 50, "highest_rise_of_the_group's_centre_Å": 3.53, "gained_by_changes_of_spin_state_eV": 0.02, "drift_of_the_total_energy_%_of_the_kick": 0.4}, {"kick_eV": 16.57, "outcome": "SiBr leaves", "after_fs": 135, "steps_calculated": 81, "highest_rise_of_the_group's_centre_Å": 5.46, "kinetic_energy_along_the_normal_eV": 6.58, "binding_that_remains_eV": 0.19, "spare_eV": 6.32, "gained_by_changes_of_spin_state_eV": 0.03, "drift_of_the_total_energy_%_of_the_kick": 0.6}, {"kick_eV": 17.5, "outcome": "SiBr leaves", "after_fs": 111, "steps_calculated": 74, "highest_rise_of_the_group's_centre_Å": 4.89, "kinetic_energy_along_the_normal_eV": 8.36, "binding_that_remains_eV": 0.17, "spare_eV": 8.11, "gained_by_changes_of_spin_state_eV": 0.06, "drift_of_the_total_energy_%_of_the_kick": 0.6}, {"kick_eV": 21.79, "outcome": "SiBr leaves", "after_fs": 85, "steps_calculated": 66, "highest_rise_of_the_group's_centre_Å": 4.57, "kinetic_energy_along_the_normal_eV": 13.8, "binding_that_remains_eV": 0.21, "spare_eV": 13.54, "gained_by_changes_of_spin_state_eV": 0.06, "drift_of_the_total_energy_%_of_the_kick": 0.3}], "the_slowest_flight_that_left": {"about": "In r²SCAN, after the kick of 16.57 eV. The rise, the kinetic energy and the pull are along the normal, for the centre of mass of the kicked atoms with any ligands that hung on them, less any that have broken away. Their moment is that within the PAW spheres, which hold only part of it.", "columns": ["fs", "rise_Å", "kinetic_energy_eV", "the_cell's_potential_energy_eV", "pull_back_eV_per_Å", "moment_μB"], "rows": [[9.59, 0.52, 15.62, 0.91, 3.36, 0.0], [19.66, 1.03, 13.5, 2.68, 4.61, 0.0], [30.09, 1.52, 11.24, 4.41, 4.16, 0.0], [42.84, 2.07, 9.84, 5.6, 2.0, 0.22], [54.34, 2.54, 9.0, 6.49, 1.71, 0.14], [66.46, 3.02, 8.18, 7.48, 1.7, 0.12], [81.56, 3.58, 7.37, 8.53, 1.12, 0.23], [95.44, 4.08, 6.94, 9.16, 0.66, 0.27], [107.73, 4.5, 6.73, 9.35, 0.31, 0.18], [122.6, 5.02, 6.62, 9.19, 0.12, 0.19]], "hardest_pull_eV_per_Å": 4.72, "at_a_rise_of_Å": 1.2, "as_SiBr_comes_clear": {"angle_from_the_normal_deg": 6, "kinetic_energy_of_its_sideways_motion_eV": 0.08, "kinetic_energy_of_its_rotation_and_vibration_eV": 0.28, "kinetic_energy_of_the_slab_eV": 0.9, "largest_move_of_an_atom_of_the_slab_Å": 0.49}}, "tests_of_the_method": {"The frozen removal energy in r²SCAN on a Γ-centred 3×3 mesh": {"eV": 6.22, "difference_eV": 0.0, "difference_%": 0.0}}, "structure": {"about": "In Å, with atoms counted from 0.", "cell": [[10.872, 0.0, 0.0], [0.0, 10.872, 0.0], [0.0, 0.0, 25.0]], "symbols": ["Si", "Si", "Si", "Si", "Si", "Si", "Si", "Si", "Si", "Si", "Si", "Si", "Si", "Si", "Si", "Si", "H", "H", "H", "H", "H", "H", "H", "H", "H", "H", "H", "H", "H", "H", "H", "H", "Si", "Si", "Si", "Si", "Si", "Si", "Si", "Si", "Si", "Si", "Si", "Si", "Si", "Si", "Si", "Si", "Si", "Si", "Si", "Si", "Si", "Si", "Si", "Si", "Si", "Si", "Si", "Si", "Si", "Si", "Br", "Si", "Si", "Si", "Si", "Si", "Si", "Si", "Si", "Si", "Si", "Br", "Br", "Br", "Br", "Br", "Br", "Br"], "positions": [[5.436, 5.436, 2.928], [8.154, 8.154, 2.928], [5.436, 0.0, 2.928], [8.154, 2.718, 2.928], [0.0, 5.436, 2.928], [2.718, 8.154, 2.928], [0.0, 0.0, 2.928], [2.718, 2.718, 2.928], [9.513, 6.795, 4.287], [1.359, 9.513, 4.287], [9.513, 1.359, 4.287], [1.359, 4.077, 4.287], [4.077, 6.795, 4.287], [6.795, 9.513, 4.287], [4.077, 1.359, 4.287], [6.795, 4.077, 4.287], [4.622, 4.638, 2.007], [6.25, 6.233, 2.007], [7.356, 7.339, 2.007], [8.951, 8.968, 2.007], [4.644, 10.056, 2.0], [6.227, 0.815, 2.0], [7.338, 1.927, 2.0], [8.969, 3.509, 2.0], [0.791, 6.251, 2.0], [10.08, 4.62, 2.0], [3.533, 8.945, 2.0], [1.903, 7.362, 2.0], [0.814, 0.798, 2.007], [10.057, 10.074, 2.007], [1.92, 1.904, 2.007], [3.515, 3.532, 2.007], [8.174, 5.416, 5.645], [8.134, 0.02, 5.644], [1.361, 6.793, 7.08], [1.357, 1.361, 6.924], [0.0, 5.435, 8.477], [0.0, 0.0, 8.245], [4.143, 6.729, 9.728], [4.011, 1.424, 9.726], [3.224, 4.929, 10.937], [2.214, 0.504, 10.935], [10.896, -2.742, 5.644], [10.848, -8.13, 5.644], [4.076, -1.358, 7.08], [4.079, -6.796, 6.923], [2.718, -2.718, 8.477], [2.718, -8.153, 8.245], [6.861, -1.425, 9.728], [6.729, -6.73, 9.726], [5.942, -3.224, 10.936], [4.932, -7.65, 10.935], [13.61, -0.02, 5.645], [13.57, -5.416, 5.644], [6.797, 1.357, 7.08], [6.793, -4.075, 6.923], [5.436, -0.001, 8.477], [5.436, -5.436, 8.245], [9.578, 1.292, 9.728], [9.447, -4.011, 9.725], [8.66, -0.506, 10.938], [7.65, -4.932, 10.935], [5.451, 2.702, 13.031], [5.46, 2.694, 5.644], [5.412, -2.694, 5.644], [-1.36, 4.078, 7.08], [-1.357, -1.36, 6.923], [-2.718, 2.717, 8.477], [-2.718, -2.718, 8.245], [1.424, 4.01, 9.728], [1.293, -1.293, 9.725], [0.505, 2.212, 10.937], [-0.503, -2.214, 10.934], [8.168, 5.422, 13.032], [8.15, 0.005, 13.038], [0.017, -2.736, 13.029], [5.43, -2.708, 13.035], [2.731, -0.012, 13.033], [-0.01, 2.727, 13.035], [2.71, 5.443, 13.036]], "held_atoms": [0, 1, 2, 3, 4, 5, 6, 7, 8, 9, 10, 11, 12, 13, 14, 15, 16, 17, 18, 19, 20, 21, 22, 23, 24, 25, 26, 27, 28, 29, 30, 31], "kicked_atoms": [40, 79], "direction_of_the_kick": [0, 0, 1], "moves_of_over_0.2_Å_by_the_end_of_the_trial_at_16.57_eV": {"Si 38": [-0.39, -0.27, 0.11], "Si 39": [0.02, 0.14, 0.19], "Si 40": [-0.06, 0.06, 4.46], "Si 49": [-0.14, -0.02, 0.19], "Si 50": [-0.23, -0.15, 0.1], "Si 51": [0.08, -0.08, 0.42], "Br 62": [0.19, -0.19, 0.34], "Si 69": [0.27, 0.39, 0.11], "Si 71": [0.15, 0.23, 0.1], "Br 79": [0.27, -0.27, 5.81]}}, "notes_on_the_results": {"doubts": ["A kick of 9.002 eV already tears Br off the Si, which stays. So the kick that the Si needs doesn't show how strongly it's held."]}, "run_times": ["r²SCAN relaxation in VASP (80 atoms): 198 s on 32 vCPUs (AMD EPYC).", "single point in VASP (r²SCAN), 7 runs (78 to 80 atoms): 54 to 645 s each on 32 vCPUs (AMD EPYC, Intel Xeon).", "single points of a free atom or molecule in VASP, in several spin states (r²SCAN), 4 runs (2 atoms): 47 to 133 s each on 16 vCPUs (AMD EPYC, Intel Xeon).", "a leg of a r²SCAN trajectory in VASP, 12 runs (80 atoms): 462 to 5,282 s each on 32 vCPUs (AMD EPYC, Intel Xeon).", "single points in VASP (r²SCAN, r²SCAN+rVV10, PBEsol, RPBE), 2 runs (78 to 80 atoms): 105 to 284 s each on 32 vCPUs (AMD EPYC).", "single points of a free atom or molecule in VASP, in several spin states (r²SCAN, r²SCAN+rVV10, PBEsol, RPBE) (2 atoms): 79 s on 16 vCPUs (AMD EPYC).", "r²SCAN single point in VASP, with Bader's charges by critic2 (80 atoms): 143 s on 32 vCPUs (AMD EPYC).", "single points in VASP (r²SCAN, HSE06), 2 runs (78 to 80 atoms): 688 to 2,716 s each on 32 vCPUs (AMD EPYC).", "single points of a free atom or molecule in VASP, in several spin states (r²SCAN, HSE06) (2 atoms): 65 s on 16 vCPUs (AMD EPYC)."]}